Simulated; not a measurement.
{"property": "how strain changes a hop's barrier", "host": "In0.5Ga0.5As ordered in (001) planes", "formula": "InGaAs2", "defect": "an interstitial Cl", "symbol": "Cl_i", "method": "Plane-wave PAW DFT, in a supercell of 256 sites with one k-point away from Γ, Gaussian smearing of 0.01 eV and no symmetry, at 0 K and without vibrations, dispersion or spin–orbit coupling. The starts are the lowest form and the highest saddle of the lowest path for long-range travel that a search with elastic bands had found in r²SCAN, without strain and with an older build. r²SCAN relaxed the atoms to 0.005 eV/Å without strain, and to 0.01 at each strain of the series. The saddle, to twice those forces, came from a minimum-mode search that tested its curvature and order once but not its ends, and was mostly followed by relaxations across that mode and our own Newton steps along it. HSE06 and PBEsol each moved the atoms again, without strain. Each method has its own lattice and elastic constants, and its cutoff's middle is 450 eV in r²SCAN, 390 eV in HSE06 and 390 eV in PBEsol. Each relaxed cell was searched for lower electronic states. A strained one starts from the unstrained structure and magnetic order, so another form may come lower under strain. Dipoles come from the stress less the perfect supercell's, averaged over the defect's own symmetry. Charged formation energies have Kumagai and Oba's correction, with r²SCAN's static permittivity and its slope in the strain. Their dipoles take the band edge's own slope, in place of the program's estimated offset. A barrier is a plain difference of energies.", "known_error": "This kind missed its check against measurements. The main methods missed five measured migration volumes, all small, by 93% of their mean size on average. Only one was in a host with a gap, germanium, where r²SCAN has the right sign but over twice the size. No saddle's anisotropy was checked. A migration volume can depend on the supercell's size, mostly in oxides and Ge. In r²SCAN a larger supercell changed 13 of 77 migration volumes by over 10% and 0.5 Å³, with a median of 19% among those. Ten of them were among the 32 in oxides, and two among the five in Ge.", "definitions": "Strain and stress are positive in tension. The conventional cell's a lies along x and its b in the plane of x and y, and tensors are listed as xx, yy, zz, yz, xz and xy. The elastic dipole is minus the formation energy's slope in the strain, with the atoms' chemical potentials fixed. The relaxation volume is that energy's slope in the pressure, where 1 Å³ is 6.24 meV/GPa. It's the crystal's change of volume at a fixed number of sites. An atom's listed neighbours are only its nearest, and may leave out bonds that are over about a tenth longer. This ordered cell's [1 0 0] is zinc blende's [1 1 0]. A charged defect's values depend on where its electrons go, and have the Fermi level tied to the valence band's top unless they name the conduction band. Where a strain splits either edge, dipoles and slopes take its mean. The barrier is the saddle's energy over the lowest form's, which needn't lie beside it, and leaves out the defect's formation. The migration dipole is the saddle's less the mean over the lowest form's orientations, and a positive migration volume means that pressure raises the barrier. Under biaxial strain the crystal is a film on the named plane with a free face, and under uniaxial stress a bar along the named direction with free sides, both by linear elasticity. Slopes are for the printed orientation under each equivalent plane or direction. The series takes at each sign the one that lowers the energy most, as if the defect could turn, and does so for the form and the saddle separately, so it gives the easiest copy of this hop, which needn't be enough for long-range travel. The barrier's slopes hold only while a strain splits the lowest form's orientations by less than kT.", "notes": ["Another saddle on the path lay within 0.15 eV of this one, and could become the highest under strain.", "Another form lay within 0.15 eV of the lowest, and could fall below it under strain.", "This charge needn't be the stable one at a given Fermi level.", "Without strain, one such path runs only within one plane, or any equivalent one, and the search found none as low that spreads further."], "host_crystal": {"space_group": "P-4m2", "a_b_c_Å": {"r²SCAN": [4.153, 4.153, 5.922], "HSE06": [4.16, 4.16, 5.926], "PBEsol": [4.144, 4.144, 5.903]}, "volume_per_atom_Å3": {"r²SCAN": 25.54, "HSE06": 25.64, "PBEsol": 25.35}, "bulk_modulus_GPa": {"r²SCAN": 64, "HSE06": 64, "PBEsol": 61}, "elastic_constants_in_r²SCAN_GPa": {"C11": 118, "C12": 25, "C13": 48, "C33": 99, "C44": 46, "C66": 24}, "band_gap_eV": {"r²SCAN": 0.3, "HSE06": 0.61}, "gap_under_pressure_meV_per_GPa": {"r²SCAN": 96.0, "HSE06": 103.9}}, "lowest_form": {"charge": 1, "net_spin_μB": 0, "structure_in_r²SCAN": {"point_group_within_0.04_Å": "m", "in_words": "One Cl lies between the sites, with 1 As at 2.31 Å and 1 Ga at 2.34 Å. One As has 1 Cl at 2.31 Å, 1 Ga at 2.45 Å and 2 In at 2.69 Å, and lies 1.03 Å from a site of As, which in the perfect crystal has 4 neighbours at a mean 2.55 Å. The host's other largest moves are Ga by 0.75 Å, In by 0.34 Å, In by 0.34 Å and As by 0.32 Å.", "nearest_atoms_Å": ["As 0.00 -1.14 0.18", "Cl 0.00 1.14 -0.18", "Ga 0.00 2.45 -2.11", "Ga 0.00 -2.53 -1.83", "In 2.26 -0.45 1.46", "In -2.26 -0.45 1.46", "As 0.00 4.21 -0.40"]}, "Bader_charges_and_volumes_in_r²SCAN": "Cl -0.60 e and 25.2 Å³; As -0.27 e and 27.1 Å³; the perfect host's As -0.80 e and 30.9 Å³; the perfect host's Ga +0.78 e and 17.3 Å³; the perfect host's In +0.83 e and 22.9 Å³", "elastic_dipole_eV": {"r²SCAN": [6.3, 16.0, 9.8, -6.7, 0.0, 0.0], "HSE06": [6.4, 15.8, 9.6, -6.7, 0.0, 0.0]}, "relaxation_volume_Å3": {"r²SCAN": 26.9, "HSE06": 26.6}, "relaxation_volume_with_the_Fermi_level_at_the_conduction_band_Å3": {"r²SCAN": 42.2, "HSE06": 43.2}}, "saddle": {"charge": 1, "net_spin_μB": 0, "structure_in_r²SCAN": {"point_group_within_0.04_Å": "1", "in_words": "One Cl lies between the sites, with 1 As at 2.28 Å and 1 Ga at 2.39 Å. One As has 1 Cl at 2.28 Å, 1 Ga at 2.42 Å and 1 In at 2.61 Å, and lies 0.75 Å from a site of As, which in the perfect crystal has 4 neighbours at a mean 2.55 Å. The host's other largest moves are Ga by 0.75 Å, As by 0.36 Å, Ga by 0.35 Å and In by 0.34 Å.", "nearest_atoms_Å": ["As 0.62 -0.95 -0.16", "Cl -0.62 0.95 0.16", "Ga -0.01 2.29 -1.73", "Ga -0.08 -2.84 -1.50", "In 2.32 -0.55 1.77", "In -2.24 -0.59 1.80", "As 0.04 4.05 -0.05"]}, "Bader_charges_and_volumes_in_r²SCAN": "Cl -0.61 e and 23.6 Å³; As -0.31 e and 29.8 Å³", "elastic_dipole_eV": {"r²SCAN": [7.3, 19.0, 8.5, -3.0, 1.7, -0.8], "HSE06": [7.9, 18.5, 8.8, -2.7, 1.7, -1.0]}, "relaxation_volume_Å3": {"r²SCAN": 29.3, "HSE06": 29.6}, "relaxation_volume_with_the_Fermi_level_at_the_conduction_band_Å3": {"r²SCAN": 44.7, "HSE06": 46.2}}, "hop": {"largest_moves_between_its_ends": "As by (0.6, 0.8, -1.0) Å and Cl by (-0.6, -0.6, 1.0) Å", "barrier_eV": {"r²SCAN": 1.18, "HSE06": 1.2, "PBEsol": 1.08}, "migration_dipole_eV": {"r²SCAN": [-3.8, 7.9, -1.3, -3.0, 1.7, -0.8], "HSE06": [-3.2, 7.4, -0.8, -2.7, 1.7, -1.0], "PBEsol": [-5.2, 7.4, -2.7, -3.7, 2.2, 0.0]}, "migration_volume_Å3": {"r²SCAN": 2.5, "HSE06": 3.0, "PBEsol": -0.3}, "slopes_of_the_barrier": {"meV_per_%_of_biaxial_strain": {"(0 0 1)": {"r²SCAN": -53, "HSE06": -50, "PBEsol": -49}}, "meV_per_%_of_strain_under_uniaxial_stress": {"[1 0 0]": {"r²SCAN": 33, "HSE06": 29, "PBEsol": 46}, "[0 1 0]": {"r²SCAN": -85, "HSE06": -79, "PBEsol": -91}}}, "classical_rates_with_an_assumed_prefactor_of_1e13_per_s": {"at_400_°C": {"log10_of_hops_per_s": {"r²SCAN": 4.2, "HSE06": 4.0, "PBEsol": 4.9}, "factor_at_1_GPa_of_pressure": {"r²SCAN": 0.77, "HSE06": 0.73, "PBEsol": 1.0}, "range_of_the_methods_in_decades": 0.9}}}, "agreement_of_the_methods": "Each of the defect's volumes and slopes has 2 to 3 methods. Of the 8 that aren't close to zero, they differ on the sign of 1 (the migration volume), and their range is a median 5% of the largest size.", "series_in_r²SCAN": {"hydrostatic_pressure": {"volume_change_%": [-1.5, 0.0, 1.5], "pressure_GPa": [1.0, 0.0, -0.92], "lowest_form": {"mean_distance_from_Cl_to_its_1_nearest_As_Å": [2.305, 2.308, 2.309]}, "saddle": {"mean_distance_from_Cl_to_its_1_nearest_As_Å": [2.287, 2.283, 2.282]}, "barrier_eV": [1.189, 1.176, 1.16]}, "biaxial_strain_on_(0 0 1)": {"strain_%": [-2.0, -1.0, 0.0, 1.0, 2.0], "stress_GPa": [-2.09, -1.0, 0.0, 0.94, 1.8], "volume_change_per_unit_strain": 1.04, "lowest_form": {"mean_distance_from_Cl_to_its_1_nearest_As_Å": [2.315, 2.31, 2.308, 2.307, 2.308]}, "saddle": {"mean_distance_from_Cl_to_its_1_nearest_As_Å": [2.278, 2.28, 2.283, 2.288, 2.288]}, "barrier_eV": [1.28, 1.229, 1.176, 1.124, 1.071]}, "uniaxial_stress_along_[1 0 0]_unless_another_is_named": {"strain_%": [-1.0, 0.0, 1.0], "stress_GPa": [-0.98, 0.0, 0.93], "volume_change_per_unit_strain": 0.51, "lowest_form": {"direction": ["[1 0 0]", null, "[0 1 0]"], "mean_distance_from_Cl_to_its_1_nearest_As_Å": [2.309, 2.308, 2.308]}, "saddle": {"direction": ["[1 0 0]", null, "[0 1 0]"], "mean_distance_from_Cl_to_its_1_nearest_As_Å": [2.29, 2.283, 2.294]}, "barrier_eV": [1.189, 1.176, 1.14]}}, "run_times": ["r²SCAN relaxation and search for lower states of the perfect supercell, in the DFT code (256 atoms): 312 s on 32 vCPUs (AMD EPYC).", "r²SCAN relaxation and search for lower states, in the DFT code (257 atoms): 498 s on 32 vCPUs (AMD EPYC).", "r²SCAN relaxations and searches for lower states under strain of the perfect supercell, in the DFT code, 4 runs (256 atoms): 576 to 941 s each on 32 vCPUs (AMD EPYC).", "r²SCAN relaxations and searches for lower states under strain, in the DFT code (257 atoms): 3,122 s on 32 vCPUs (AMD EPYC).", "r²SCAN saddle search and search for lower states, in the DFT code (257 atoms): 2,319 s on 32 vCPUs (AMD EPYC).", "r²SCAN saddle searches and searches for lower states under strain, in the DFT code (257 atoms): 5,310 s on 32 vCPUs (AMD EPYC).", "HSE06 relaxation and search for lower states of the perfect supercell, in the DFT code (256 atoms): 104 s on one H200.", "HSE06 relaxation and search for lower states, in the DFT code (257 atoms): 98 s on one H200.", "HSE06 saddle search and search for lower states, in the DFT code (257 atoms): 115 s on one H200.", "PBEsol relaxation and search for lower states of the perfect supercell, in the DFT code (256 atoms): 207 s on 32 vCPUs (AMD EPYC).", "PBEsol relaxation and search for lower states, in the DFT code (257 atoms): 340 s on 32 vCPUs (AMD EPYC).", "PBEsol saddle search and search for lower states, in the DFT code (257 atoms): 344 s on 32 vCPUs (AMD EPYC)."]}